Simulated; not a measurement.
{"formula": "FrF5", "space_group": "C2/c", "property": "relaxed structure and formation energy", "method": {"name": "r²SCAN", "program": "dft", "known_error": "On oxides and halides in our tests, it missed measured formation enthalpies by 0.07 eV per atom and volumes by 1% on average."}, "notes": ["DFT took every step of the relaxation. No distortion of lower symmetry was looked for, except any that an order of spins or orbitals brings, so the crystal may be unstable against one.", "The values with spin–orbit coupling rest on a further run, with no atom moved. All the others leave it out.", "The hull is built from a list of measured and predicted phases of these elements, in the same method. Most of those were relaxed by a learned potential and then loosely by DFT, which in a few left the potential's cell as it was.", "A label such as F1 counts that element's sites, in the structure's order.", "The formation energy is relative to bcc Fr (a calculated form, as the solid has never been made) and F₂ molecules.", "Nearly all the compounds of Fr from which the hull is built are copies of like elements' compounds, so a missing competing phase is likelier than usual.", "Francium has no stable isotope, so this crystal is radioactive.", "The gap of a halide in r²SCAN is typically 25 to 35% too narrow, by our tests.", "With spin–orbit coupling a gap in r²SCAN is usually too narrow, so it needn't be nearer the real one than the gap without."], "caution": "Some of these results are doubtful; see the notes after them.", "structure": {"cell": {"a": 5.956, "b": 6.67, "c": 11.766, "beta": 108.76}, "sites": [["Fr", "4e", 0, 0.0617, 0.25], ["F", "4e", 0, 0.6097, 0.25], ["F", "8f", 0.1857, 0.2892, 0.9343], ["F", "8f", 0.2269, 0.3487, 0.4766]], "relaxed_in": "r²SCAN", "before_relaxation": {"source": "a guess, made by putting other elements into another crystal's structure, with its cell estimated from like compounds, by learned potentials and a fit to DFT's volumes", "space_group": "C2/c", "cell": {"a": 5.915, "b": 6.632, "c": 10.951, "beta": 100.42}, "sites": [["Fr", "4e", 0, 0.0621, 0.25], ["F", "4e", 0, 0.6061, 0.25], ["F", "8f", 0.1847, 0.2828, 0.9303], ["F", "8f", 0.2326, 0.3553, 0.4773]]}}, "values": {"formation_energy_eV_per_atom": -0.989, "energy_above_hull_meV_per_atom": 44, "band_gap_eV": 1.28, "gap_is_direct": true, "least_direct_gap_eV": 1.28, "density_g_per_cm3": 4.77, "volume_Å3_per_atom": 18.44, "magnetic_order": "none", "formation_energy_with_spin_orbit_eV_per_atom": -0.989, "band_gap_with_spin_orbit_eV": 1.14, "least_direct_gap_with_spin_orbit_eV": 1.14, "dimensions_of_bonding": 3, "is_polar": false, "nearest_neighbours_Å": {"F–F": 1.42, "Fr–F": 3.0}, "neighbours": {"Fr": "12 F at 3.00 to 3.66 Å [2 more F at 3.82 Å]", "F1": "2 F at 2.20 Å (144° apart) and 4 Fr (2 at 3.00, 1 at 3.01 and 1 at 3.66 Å)", "F2": "1 F at 1.58 Å and 2 Fr at 3.14 and 3.44 Å", "F3": "1 F at 1.42 Å and 2 Fr at 3.16 and 3.21 Å"}, "lowest_mixture_of_other_formulas": [{"formula": "FrF3", "space_group": "P2_12_12_1", "share_of_atoms": 0.667, "formation_energy_eV_per_atom": -1.526, "structure_is_by_analogy": true}, {"formula": "F2", "space_group": "C2/c", "share_of_atoms": 0.333, "formation_energy_eV_per_atom": -0.048, "structure_is_from": "the Materials Project"}], "energy_above_that_mixture_meV_per_atom": 44, "lower_form_from_a_second_start": {"space_group": "I4/mmm", "cell": {"a": 6.032, "c": 5.975}, "sites": [["Fr", "2a", 0, 0, 0], ["F", "2b", 0, 0, 0.5], ["F", "8j", 0.1266, 0.5, 0]]}}, "notes_on_the_results": {"notes": ["Started from a learned potential's guess instead, DFT relaxes the crystal into another form, with space group I4/mmm and 18.11 Å³ per atom, which is 22 meV per atom lower, and which the energy above the hull doesn't count.", "Neighbours in that form: Fr has 10 F (2 at 2.99 and 8 at 3.11 Å) [8 more F at 3.74 Å]. F1 has 4 F at 2.25 Å and 2 Fr at 2.99 Å. F2 has 1 F at 1.53 Å and 2 Fr at 3.11 Å.", "The other values and the later notes are of the crystal, and not of that form.", "Another structure of this formula, one built by analogy with a form of CsF₅, in space group P2_1/m, lies 5 meV per atom above the crystal, which counts as a tie, and its volume is about 14% larger.", "The relaxed crystal is itself among the listed phases, one built by analogy with a form of RbF₅.", "No moments survive from a start with parallel spins.", "The band gap is direct, at the zone-boundary point k = (0, 1, 0). The conduction bands are as low at Γ, to within 0.01 eV. Here k is in the reciprocal axes of the conventional cell."]}, "run_times": {"relaxation_and_ground_state": ["The learned potential PET-MAD, first guess at the structure, which DFT may not use (12 atoms): 16 s on 4 vCPUs (AMD EPYC).", "r²SCAN single point, 4 runs (12 atoms): from 16 s (32 k-points) to 74 s (48 k-points, spin-polarised) on 4 vCPUs (Intel Xeon), summing to 3.1 min.", "r²SCAN relaxation, 5 runs (12 atoms): from 25 s (48 k-points, 2 steps) to 4.0 min (42 k-points, 17 steps) on 4 vCPUs (Intel Xeon), summing to 7.9 min.", "r²SCAN relaxation (12 atoms, 180 k-points, 2 steps): 18 s on 16 vCPUs (Intel Xeon).", "r²SCAN single point with band energies (12 atoms, 48 k-points, bands at 94 k-points): 14 s on 16 vCPUs (Intel Xeon).", "r²SCAN single point with band energies (12 atoms, 48 k-points, bands at 26 k-points): 24 s on 4 vCPUs (Intel Xeon).", "r²SCAN+SOC single point with band energies, 2 runs (12 atoms, 32 k-points): 40 s (bands at 10 k-points) and 5.0 min (with a search for the band edges over many further k-points) on 16 vCPUs (Intel Xeon).", "Together these used 2.4 vCPU-hours."]}}